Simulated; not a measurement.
{"step": "SiFCH3* → CH3* + SiF*", "face": "tetragonal MoSi₂(110)", "about": "Part of a network of reactions for the thermal atomic layer deposition of MoSi2 on itself. The slab was cut from the crystal at rev-vdW-DF2's lattice (a = 3.215, c = 7.867 Å), and is 6.8 Å thick, with its lowest 50% of atoms held and Mo and Si outermost. In rev-vdW-DF2 its surface energy is 8% above that of the lowest face that was tried, (112), at chemical potentials midway between those of the film's equilibria with its two neighbouring solids. In rev-vdW-DF2's tests of this slab with Cl, CO and an adatom, a finer k-mesh than the energies' moved an energy of adsorption by up to 0.005 eV (0.2%), a wider cell (where the site was the same) by 0.007 eV (0.3%), and more held layers by 0.04 eV (2.1%), where the percentages are of those energies' mean size. The film is taken to be this form of the crystal, though it may grow in another, or be amorphous.", "method": "Plane-wave PAW DFT in our DFT code. rev-vdW-DF2 made the structures and vibrations, from starts that learned potentials proposed, and r²SCAN+rVV10, optB88-vdW and RPBE are single points on those structures. optB88-vdW is close kin to rev-vdW-DF2, so their agreement shows little, and RPBE has no dispersion, so it binds large fragments too weakly. A star marks what is adsorbed. Each fragment is alone in its cell on a clean face, where a film that grows is crowded and rough. Energies are electronic, with no zero-point energy unless they say so. The slab is Mo28Si56, with its lowest 42 atoms held, in a cell of 1.25 nm² by 25 Å, with a dipole correction. Its k-mesh is 2×2 shifted for structures and 3×3 for energies, which are extrapolated from a Gaussian smearing of 0.2 eV. Each energy had a search for lower electronic states. rev-vdW-DF2's also tested for a magnet, and the other methods have spin only where it found one. Wavenumbers are with the slab held still, so by the reduced mass the stretch of a bond to one of its atoms is too low, by up to about half where that atom is much the lighter. Reactants and products are each at their lowest found, and apart, from runs that aren't among those timed here. Atoms count as bonded within 1.22 times the sum of their covalent radii plus 0.1 Å, and hollows of different stacking aren't told apart.", "search": "The learned potential PET-MAD began 18 scans and 40 guesses with the bonds half made, and refined the lowest, which it also tried at 24 other places. Another learned potential climbed from 32 copies of the lowest tops. DFT tried 2 of the lowest paths, and a lower one may exist. Moves between sites and conformers are taken to be faster than the step. One calculator jumped between all these structures, which is the likely cause of any warning on its trajectory's energy.", "known_errors": ["Against 15 barriers of small molecules on Ru, Rh, Ir and NiAl, derived from measurements (three are those of functionals that match molecular beams, one of them RPBE), the mean absolute error was 0.41 eV (46% of the mean size) in rev-vdW-DF2, 0.50 (55%) in r²SCAN+rVV10, 0.35 (39%) in optB88-vdW and 0.16 (18%) in RPBE. On average rev-vdW-DF2 put the 7 from the gas 0.56 eV (77%) too low, the 5 splittings on the surface 0.29 eV (31%) too low and the 3 recombinations 0.28 eV (22%) too high. In rev-vdW-DF2, 29 differences between them of over 0.2 eV (0.87 on average) were 58% off, and 86% had the right sign. So rev-vdW-DF2 missed our pass mark (0.2 eV and 25%, with differences under 50% off and 85% right in sign). RPBE met it. Trends between faces are barely tested. No measured case had a halogen, a precursor or a large ligand, or was on Mo or a silicide.", "A random 162 steps were searched again on PET-MAD alone, about three times as hard and from another seed. In rev-vdW-DF2 its top was over 0.1 eV lower (about 14% of a typical barrier) in 24, and that much higher in 11. Only 10 of the lower ones were converged saddles that lead to the products, and those were at most 0.5 eV lower.", "As a test of the program alone, VASP made r²SCAN+rVV10 single points on the same structures for 1099 steps of smaller fragments without spin. Its barriers differed from our DFT code's by a mean 0.004 eV (0.6% of their mean size), and by at most 0.03."], "outcome": "The top is a saddle that was converged on DFT's forces, with a negative curvature along its mode. DFT relaxations from its two sides gave the structures before and after it. Those could stop at 0.05 eV/Å, so either may be a shelf and no true minimum.", "top_above_the_reactants_eV": {"rev-vdW-DF2": 0.69, "r²SCAN+rVV10": 0.66, "optB88-vdW": 0.74, "RPBE": 0.85, "range": "0.19 eV, 26% of their mean size (0.08 eV without RPBE)"}, "reaction_energy_eV": {"rev-vdW-DF2": 0.36, "r²SCAN+rVV10": 0.34, "optB88-vdW": 0.41, "RPBE": 0.54, "range": "0.20 eV, 48% of their mean size (0.07 eV without RPBE)", "signs": "agree"}, "rates": {"about": "By transition-state theory, at kT/h over the highest in free energy of the top and the two sides, with no tunnelling, diffusion or count of equivalent paths. Where two fragments meet, a constant is per site, and is to be multiplied by both coverages. The adsorbate's atoms vibrate harmonically on a rigid slab, with imaginary modes and those under 50 cm⁻¹ raised to that, which understates the entropy of what is loosely bound.", "°C": [200, 300, 400], "forward": {"rev-vdW-DF2_zero_point_change_to_the_top_eV": -0.02, "rev-vdW-DF2_prefactor_over_the_top_at_300_°C_per_s": "6.4e+11", "log10_rate_constant_per_s": {"rev-vdW-DF2": [4.6, 5.8, 6.7], "r²SCAN+rVV10": [5.0, 6.2, 7.0], "optB88-vdW": [4.1, 5.4, 6.4], "RPBE": [2.9, 4.4, 5.6], "range": [2.1, 1.8, 1.4], "range_without_RPBE": [0.9, 0.8, 0.6]}}, "backward": {"rev-vdW-DF2_zero_point_change_to_the_top_eV": 0.0, "rev-vdW-DF2_prefactor_over_the_top_at_300_°C_per_s": "7.6e+12", "log10_rate_constant_per_s": {"rev-vdW-DF2": [9.2, 9.9, 10.4], "r²SCAN+rVV10": [9.4, 10.0, 10.5], "optB88-vdW": [9.2, 9.9, 10.4], "RPBE": [9.5, 10.1, 10.6], "range": [0.3, 0.2, 0.2], "range_without_RPBE": [0.2, 0.1, 0.1]}}}, "in_rev-vdW-DF2": {"apart": {"SiFCH3*": "Si to 1 Mo", "CH3*": "C to 1 Mo and 1 Si; H to 1 Mo", "SiF*": "Si to 2 Mo and 2 Si"}, "along_the_path": {"before": {"eV_against_the_top_on_the_structures_mesh": -0.6, "parting_C1–Si5_Å": 1.9, "bonded": "H to 1 Mo; Si to 2 Mo and 2 Si"}, "top": {"eV_against_the_top_on_the_structures_mesh": 0.0, "parting_C1–Si5_Å": 2.49, "bonded": "C to 1 Mo; Si to 2 Mo and 2 Si"}, "after": {"eV_against_the_top_on_the_structures_mesh": -0.17, "parting_C1–Si5_Å": 3.3, "bonded": "C to 1 Mo; Si to 2 Mo and 2 Si"}}, "at_the_top": {"bonds_to_the_slab_Å": {"C1–Mo(s)": [2.39], "Si5–Si(s)": [2.25, 2.25], "Si5–Mo(s)": [2.67, 2.97]}, "own_bonds_Å": {"C1–H2": 1.1, "C1–H3": 1.1, "C1–H4": 1.1, "Si5–F6": 1.61}, "bader_charge_e": -0.61, "bader_charges_e": {"C1": -0.39, "H2": 0.01, "H3": 0.01, "H4": 0.01, "Si5": 0.62, "F6": -0.86}, "work_function_eV": {"clean": 4.45, "with_it": 4.71}, "d_band_centre_of_the_bonded_atoms_when_clean_eV": -0.11, "largest_move_of_a_slab_atom_Å": 0.24, "wavenumbers_cm-1": "189i 73 98 111 202 223 290 349 359 606 691 851 1161 1396 1420 2932 3010 3014", "structure_Å": "C1 0.00 0.00 2.41; H2 -0.94 -0.13 2.97; H3 0.81 -0.50 2.96; H4 0.23 1.07 2.44; Si5 -0.48 -2.31 1.64; F6 -0.55 -2.61 3.22; Mo(s) -0.08 -0.22 0.03; Si(s) 0.95 -2.81 -0.02; Si(s) -2.00 -2.24 -0.02; Mo(s) -0.94 -4.71 -0.06"}}, "run_times": ["a search for a fragment's poses with the learned potential PET-MAD (90 atoms): 709 s on 16 vCPUs (AMD EPYC).", "a search for a step's saddles with the learned potential PET-MAD (90 atoms): 1,176 s on 16 vCPUs (Intel Xeon).", "rev-vdW-DF2 search for a saddle and its ends in our DFT code, with the learned potential PET-MAD choosing the steps (90 atoms): 1,408 s on 16 vCPUs (Intel Xeon).", "rev-vdW-DF2 relaxation of a slab in our DFT code (84 atoms): 23 s on 16 vCPUs (AMD EPYC).", "rev-vdW-DF2 single point on a slab in our DFT code, with a search for lower electronic states, 3 runs (84 to 90 atoms): 23 to 336 s each on 16 vCPUs (AMD EPYC).", "r²SCAN+rVV10 single point on a slab in our DFT code, with a search for lower electronic states, 2 runs (84 to 90 atoms): 89 to 229 s each on 16 vCPUs (AMD EPYC, Intel Xeon).", "optB88-vdW single point on a slab in our DFT code, with a search for lower electronic states, 2 runs (84 to 90 atoms): 34 to 55 s each on 16 vCPUs (AMD EPYC).", "RPBE single point on a slab in our DFT code, with a search for lower electronic states, 2 runs (84 to 90 atoms): 37 to 59 s each on 16 vCPUs (AMD EPYC, Intel Xeon).", "searches for saddles and their ends with a learned potential, and not DFT (90 atoms): 38 s on one shared H100.", "rev-vdW-DF2 force constants of an adsorbate by finite differences in our DFT code (90 atoms): 439 s on 16 vCPUs (AMD EPYC)."]}